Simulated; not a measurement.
{"material": "amorphous Hf₇₆Sc₁₄Ta₁₀ oxide", "nominal_atomic_percent": {"Hf": 25.5, "O": 66.44, "Sc": 4.7, "Ta": 3.36}, "how_its_cells_were_made": "The learned potential PET-MAD-S 1.6 cooled 6 melts of about 100 atoms (starting temperature 4100 to 4500 K) at 89 to 98 K/ps, with its pressure corrected to DFT's, to 45% of their starting temperature, and then to 300 K in a few ps. VASP, in r²SCAN+rVV10 without spin, then relaxed each glass's atoms and volume at 0 K. Springs kept the hot anions from pairing. So fast a quench leaves more disorder than a real glass has, and the composition may really crystallise or unmix.", "cell": "Number 2 of 6. One cell's values scatter about the glass's.", "atoms_in_the_cell": {"Hf": 25, "O": 66, "Sc": 4, "Ta": 4}, "structure": {"method": "A learned potential's quench, last relaxed in r²SCAN+rVV10 by our DFT code.", "cubic_cell_side_angstrom": 10.595, "positions_angstrom": {"Hf": [[2.09, 9.3, 5.24], [1.57, 9.01, 1.86], [1.72, 1.5, 2.66], [4.29, 6.84, 0.13], [9.79, 0.03, 4.38], [0.95, 2.56, 6.16], [2.41, 0.19, 8.25], [9.57, 3.55, 3.0], [8.17, 4.12, 5.61], [9.79, 6.96, 3.17], [9.63, 0.22, 7.85], [6.75, 1.53, 2.87], [6.59, 6.63, 3.82], [0.77, 2.01, 10.3], [8.19, 2.14, 10.34], [1.24, 7.86, 9.4], [10.27, 5.06, 8.9], [5.99, 1.77, 8.02], [4.57, 9.63, 3.05], [9.68, 7.71, 6.32], [6.79, 9.56, 5.68], [6.91, 4.98, 8.61], [4.27, 4.16, 2.76], [9.36, 9.93, 0.92], [3.99, 1.43, 5.5]], "O": [[6.73, 5.52, 5.45], [8.14, 3.59, 1.38], [2.21, 2.13, 4.5], [7.88, 1.18, 8.43], [5.44, 8.44, 6.71], [8.39, 9.32, 7.01], [5.14, 0.88, 3.8], [7.82, 10.59, 4.16], [9.89, 5.32, 1.87], [9.8, 9.07, 2.75], [3.9, 10.04, 5.06], [9.69, 0.69, 9.95], [5.95, 8.5, 4.08], [8.64, 5.29, 3.94], [2.89, 7.6, 5.93], [2.91, 8.34, 3.41], [3.1, 6.29, 9.05], [1.19, 10.23, 3.69], [8.29, 7.69, 4.85], [4.24, 3.34, 9.07], [3.06, 10.55, 2.0], [9.84, 1.26, 6.11], [1.1, 7.0, 2.41], [4.51, 5.89, 4.14], [10.56, 6.95, 7.96], [7.76, 9.21, 10.45], [6.19, 0.78, 6.25], [5.12, 8.22, 1.38], [8.66, 5.02, 7.41], [5.54, 6.05, 7.77], [0.05, 9.38, 5.87], [5.57, 2.71, 1.71], [5.12, 8.29, 9.39], [1.69, 3.85, 9.85], [7.83, 2.82, 4.02], [10.18, 3.71, 5.1], [6.46, 3.51, 6.96], [3.53, 5.38, 1.19], [8.25, 1.03, 1.47], [4.71, 3.22, 4.57], [8.47, 5.6, 9.91], [2.01, 0.5, 6.29], [6.13, 5.78, 10.46], [3.39, 5.51, 6.8], [0.53, 3.03, 1.56], [0.65, 0.37, 1.23], [0.35, 6.95, 4.9], [7.91, 7.07, 2.1], [10.3, 1.67, 3.44], [4.17, 0.93, 7.59], [2.65, 8.17, 0.34], [2.23, 4.69, 3.28], [6.16, 5.21, 2.37], [5.98, 10.45, 1.73], [0.68, 6.09, 10.25], [2.99, 3.03, 6.77], [6.71, 3.2, 9.54], [0.92, 4.24, 7.46], [2.6, 1.13, 10.02], [0.1, 8.58, 0.31], [5.58, 0.66, 9.88], [2.86, 8.79, 8.2], [0.56, 9.63, 8.52], [9.71, 3.23, 9.7], [0.77, 1.62, 8.17], [3.08, 2.71, 1.73]], "Sc": [[1.42, 5.03, 1.32], [2.4, 6.45, 4.14], [4.28, 2.13, 0.22], [4.96, 4.7, 5.87]], "Ta": [[5.96, 9.5, 0.04], [2.8, 4.29, 8.25], [4.09, 7.41, 7.45], [7.66, 5.45, 1.1]]}}, "density": {"method": "The volume that VASP's r²SCAN+rVV10 gave after the learned potential's quench.", "known_error": "It was 4% from the measured density (root mean square) in 45 oxide glasses and dense films.", "g_per_cm3": 8.97}, "thermal_conductivity": {"method": "Calculated by the harmonic theory of Allen and Feldman, in r²SCAN+rVV10 without spin, by our plane-wave PAW DFT code. That relaxed the cell's atoms again at its volume, to 0.003 eV/Å, and found its force constants by perturbation theory, at 500 eV and Γ. They were interpolated to 4×4×4 wavevectors, with the long-ranged forces of the Born charges. A mode's diffusivity sums its couplings to the others by the heat flux, and we gave that sum's delta function a Gaussian's standard deviation of 1.2 meV, which is four spacings of the lower half of the modes. The modes have Bose–Einstein statistics, and the structure is frozen at every temperature. Anharmonicity, the long free paths of sound waves, any electrons' heat and a film's interfaces are left out.", "known_error": "It usually reads low, and it failed its check on films. For about 55 bulk oxide glasses at room temperature, it gave a median 0.8 of the measured value, and 0.65 to 1.1 for eight in ten. About a quarter of those were measured as diffusivities, which we multiplied by our own heat capacities. For 19 oxide and nitride films the median was 0.8 too, but that range was 0.5 to 1.6, and it predicted the changes between one laboratory's films no better than assuming none. In–Zn and In–Ga–Zn oxides read 0.45 to 0.75, and no oxide of Hf or Zr could be checked. Other temperatures are nearly unchecked, and the cold values can be much lower still, as Si₃N₄'s was at 100 K.", "at_300_k_w_per_m_k": 0.917, "along_x_y_and_z_at_300_k_w_per_m_k": [0.928, 0.891, 0.933], "by_temperature_w_per_m_k": {"100 K": 0.435, "150 K": 0.61, "200 K": 0.745, "250 K": 0.845, "300 K": 0.917, "400 K": 1.01, "500 K": 1.06, "600 K": 1.09}}, "dielectric_response": {"method": "Perturbation theory in r²SCAN+rVV10 by our DFT code, on a shifted 2×2×2 mesh, with the ions' part from the harmonic modes at Γ. One soft mode can dominate that part in a cell.", "known_error": "These weren't themselves checked against measurements. In 356 oxide cells both constants were a median 2% above those of a method in VASP, whose static constant erred by about 25% against measured oxides. That one was 1.6 to 1.8 times too high for five of nine films with much La or Zr, and only 0.4 to 0.6 of the four highest measured constants, those of Nb₂O₅, SrTa₂O₆, LaLuO₃ and a bismuth borate.", "electronic_dielectric_constant": 4.53, "static_dielectric_constant": 21.1, "mean_born_charges_e": {"Hf": 5.09, "O": -2.52, "Sc": 3.93, "Ta": 5.83}}, "run_times": ["r²SCAN+rVV10 relaxation, perturbation theory with a field and Allen–Feldman sums in our DFT code (99 atoms): 792 s on 16 vCPUs (AMD EPYC)."]}